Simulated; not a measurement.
{"formula": "NaCuNi2F8", "space_group": "Cmmm", "property": "effective masses", "method": {"name": "r²SCAN+U without spin–orbit coupling or phonons, as the bare bands' conductivity masses, averaged over each edge's carriers at 300 K", "program": "The DFT code and BoltzTraP2 26.3.1"}, "notes": ["A carrier's mass is the harmonic mean over directions.", "The distance to the next band is the least at one k-point, among the states within 0.1 eV of the edge.", "The moments are held in their order, which a real crystal may have lost at 300 K. Another order, even of nearly the same energy, can halve or double a heavy mass.", "Values are capped at 50 mₑ. A heavier mass is only rough, and the interpolation's noise can make it far too light.", "These masses can depend strongly on the U, and with the same U two codes differed by a quarter in one of our tests. Real carriers in such a crystal may hop as small polarons, which are left out.", "The remaining notes are on the crystal's structure and ground state.", "r²SCAN+U can choose the wrong magnetic order, or give one to a crystal that really has none."], "caution": "Some of these results are doubtful; see the notes after them.", "structure": {"cell": {"a": 6.565, "b": 6.679, "c": 6.217}, "sites": [["Na", "2a", 0, 0, 0], ["Cu", "2d", 0, 0, 0.5], ["Ni", "4l", 0, 0.5, 0.2512], ["F", "4i", 0, 0.319, 0], ["F", "4j", 0, 0.2939, 0.5], ["F", "8o", 0.2014, 0, 0.2828]], "relaxed_in": "r²SCAN+U (U = 2.4 eV on Ni)", "starting_structure": "a calculated one from the Alexandria database"}, "values": {"electron_mass_mₑ": 2.1, "electron_masses_by_direction_mₑ": {"along b": 0.81, "along a": 4.8, "along c": "over 50"}, "electron_density_of_states_mass_mₑ": 3.8, "effective_density_of_conduction_states_at_300_K_per_cm3": 1.8e+20, "distance_to_the_next_conduction_band_of_its_spin_eV": 0.54, "hole_mass_mₑ": 12, "hole_masses_by_direction_mₑ": {"along a": 5.9, "along b": 16, "along c": "over 50"}, "hole_density_of_states_mass_mₑ": 20, "effective_density_of_valence_states_at_300_K_per_cm3": 2.2e+21, "distance_to_the_next_valence_band_of_its_spin_eV": 0.0}, "ground_state": {"method": "r²SCAN+U", "program": "dft", "energy_above_hull_meV_per_atom": 20, "magnetic_order": "antiferromagnetic"}, "notes_on_the_results": {"notes": ["Electrons: 0.81 mₑ along b, 4.85 along a and 66000 along c, with a harmonic mean of 2.08. Their density-of-states mass, with all bands and valleys, is 3.76 mₑ. At the edge's own wavevector, the next band of its spin lies 0.65 eV higher. Among the states within 0.1 eV of the edge, that vertical distance falls to about 0.54 eV.", "Holes: 5.88 mₑ along a, 15.5 along b and 120 along c, with a harmonic mean of 12.4. Their density-of-states mass, with all bands and valleys, is 20.0 mₑ. At the edge's own wavevector, the next band of its spin lies 0.07 eV lower. Among the states within 0.1 eV of the edge, that vertical distance falls to zero.", "The gap of these bands, 0.80 eV, is well under HSE06's, 1.70, but HSE06 can overstate the gaps of such compounds, so either may be the nearer.", "The magnetic cell is twice as large as the crystal's primitive cell. That folds the bands, so the next band can be the same one, brought from another wavevector.", "The remaining notes are on the crystal's structure and ground state.", "The crystal's relaxation began in space group P2/m with 12 atoms in the primitive cell, and ended within 0.03 Å of the higher symmetry of space group Cmmm.", "The crystal has moments on Cu, which has no U, and in our tests on such compounds the gap in r²SCAN+U was typically a third of HSE06's."], "on_the_method": {"known_error": "We have no test on magnets or on bands as narrow as its holes', whose masses depend strongly on the functional and the U, and whose real carriers often hop as small polarons."}}, "run_times": {"this_property": ["r²SCAN+U single point with band energies, 5 runs (24 atoms, 128 k-points, spin-polarised): from 24 s (bands at 46 k-points) to 88 s (bands at 250 k-points) on 16 vCPUs, summing to 4.9 min.", "BoltzTraP2, band interpolation and Boltzmann transport (24 atoms, 18 bands, 506 irreducible k-points): 8 s on 4 vCPUs (Intel Xeon).", "Together these used 79 vCPU-minutes."]}}